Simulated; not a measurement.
{"formula": "C16H11N3", "space_group": "P-1", "property": "electric field gradients and quadrupole couplings", "method": {"name": "r²SCAN+rVV10", "program": "dft", "known_error": "In our tests on 74 crystals, 83 quadrupole couplings of various elements lay typically 10% from the measured ones, and within 25% four times in five, though small ones can be far off."}, "notes": ["The gradients are for atoms at rest. Vzz is the tensor's principal value of largest size. A coupling is the size of eQVzz/h, for the isotope's tabulated quadrupole moment Q (Stone, IAEA, INDC(NDS)-0833, 2021). A site's number counts its element's sites in the structure's order.", "Our tests had no ²H, and no ¹⁴N in a molecule. Where water or a CH₃, NH₃ or NH₄ group turns, a measured coupling is an average, and can be far smaller."], "caution": "Some of these results are doubtful; see the notes after them.", "structure": {"cell": {"a": 8.393, "b": 8.901, "c": 8.845, "alpha": 62.94, "beta": 76.4, "gamma": 76.71}, "sites": [["C", "2i", 0.0095, 0.2608, 0.0216], ["C", "2i", 0.0217, 0.801, 0.257], ["C", "2i", 0.0253, 0.297, 0.1574], ["C", "2i", 0.0444, 0.8347, 0.3924], ["C", "2i", 0.122, 0.2534, 0.7443], ["C", "2i", 0.1333, 0.7933, 0.9784], ["C", "2i", 0.1424, 0.2852, 0.8796], ["C", "2i", 0.1529, 0.8237, 0.1137], ["C", "2i", 0.1647, 0.352, 0.1559], ["C", "2i", 0.1881, 0.8865, 0.3867], ["C", "2i", 0.2869, 0.3399, 0.8842], ["C", "2i", 0.2973, 0.3715, 0.0188], ["C", "2i", 0.3001, 0.8765, 0.114], ["C", "2i", 0.3146, 0.4212, 0.4891], ["C", "2i", 0.3179, 0.9068, 0.2467], ["C", "2i", 0.4449, 0.2194, 0.4297], ["H", "2i", 0.0544, 0.1779, 0.501], ["H", "2i", 0.0787, 0.7157, 0.7402], ["H", "2i", 0.1738, 0.3851, 0.2571], ["H", "2i", 0.2029, 0.9145, 0.4894], ["H", "2i", 0.2324, 0.8121, 0.8702], ["H", "2i", 0.2677, 0.5432, 0.4931], ["H", "2i", 0.3894, 0.3596, 0.7801], ["H", "2i", 0.3985, 0.8917, 0.0059], ["H", "2i", 0.408, 0.4147, 0.019], ["H", "2i", 0.4306, 0.947, 0.2462], ["H", "2i", 0.4673, 0.8531, 0.6319], ["N", "2i", 0.2523, 0.2769, 0.6028], ["N", "2i", 0.3364, 0.1445, 0.5654], ["N", "2i", 0.4368, 0.3893, 0.3778]], "relaxed_in": "r²SCAN+rVV10", "starting_structure": "a measured one from the Crystallography Open Database"}, "values": {"sites": {"C1": {"Vzz_1e21_V_per_m2": 2.73, "asymmetry": 0.28}, "C2": {"Vzz_1e21_V_per_m2": 2.6, "asymmetry": 0.14}, "C3": {"Vzz_1e21_V_per_m2": 2.79, "asymmetry": 0.39}, "C4": {"Vzz_1e21_V_per_m2": 2.63, "asymmetry": 0.35}, "C5": {"Vzz_1e21_V_per_m2": 2.57, "asymmetry": 0.95}, "C6": {"Vzz_1e21_V_per_m2": 2.86, "asymmetry": 0.24}, "C7": {"Vzz_1e21_V_per_m2": 2.67, "asymmetry": 0.18}, "C8": {"Vzz_1e21_V_per_m2": 2.75, "asymmetry": 0.27}, "C9": {"Vzz_1e21_V_per_m2": 2.91, "asymmetry": 0.25}, "C10": {"Vzz_1e21_V_per_m2": 3.14, "asymmetry": 0.17}, "C11": {"Vzz_1e21_V_per_m2": 2.8, "asymmetry": 0.36}, "C12": {"Vzz_1e21_V_per_m2": 3.09, "asymmetry": 0.2}, "C13": {"Vzz_1e21_V_per_m2": 2.93, "asymmetry": 0.36}, "C14": {"Vzz_1e21_V_per_m2": -2.46, "asymmetry": 0.2}, "C15": {"Vzz_1e21_V_per_m2": 2.92, "asymmetry": 0.22}, "C16": {"Vzz_1e21_V_per_m2": -2.06, "asymmetry": 0.68}, "H1": {"Vzz_1e21_V_per_m2": 2.88, "asymmetry": 0.07, "isotope": "2H", "quadrupole_coupling_size_MHz": 0.199, "highest_NQR_line_MHz": 0.153}, "H2": {"Vzz_1e21_V_per_m2": 2.89, "asymmetry": 0.07, "isotope": "2H", "quadrupole_coupling_size_MHz": 0.199, "highest_NQR_line_MHz": 0.153}, "H3": {"Vzz_1e21_V_per_m2": 2.9, "asymmetry": 0.05, "isotope": "2H", "quadrupole_coupling_size_MHz": 0.201, "highest_NQR_line_MHz": 0.153}, "H4": {"Vzz_1e21_V_per_m2": 2.84, "asymmetry": 0.06, "isotope": "2H", "quadrupole_coupling_size_MHz": 0.196, "highest_NQR_line_MHz": 0.15}, "H5": {"Vzz_1e21_V_per_m2": 2.86, "asymmetry": 0.08, "isotope": "2H", "quadrupole_coupling_size_MHz": 0.198, "highest_NQR_line_MHz": 0.152}, "H6": {"Vzz_1e21_V_per_m2": 2.83, "asymmetry": 0.09, "isotope": "2H", "quadrupole_coupling_size_MHz": 0.195, "highest_NQR_line_MHz": 0.151}, "H7": {"Vzz_1e21_V_per_m2": 2.86, "asymmetry": 0.07, "isotope": "2H", "quadrupole_coupling_size_MHz": 0.198, "highest_NQR_line_MHz": 0.152}, "H8": {"Vzz_1e21_V_per_m2": 2.87, "asymmetry": 0.07, "isotope": "2H", "quadrupole_coupling_size_MHz": 0.199, "highest_NQR_line_MHz": 0.152}, "H9": {"Vzz_1e21_V_per_m2": 2.9, "asymmetry": 0.04, "isotope": "2H", "quadrupole_coupling_size_MHz": 0.201, "highest_NQR_line_MHz": 0.153}, "H10": {"Vzz_1e21_V_per_m2": 2.88, "asymmetry": 0.06, "isotope": "2H", "quadrupole_coupling_size_MHz": 0.199, "highest_NQR_line_MHz": 0.152}, "H11": {"Vzz_1e21_V_per_m2": 2.82, "asymmetry": 0.09, "isotope": "2H", "quadrupole_coupling_size_MHz": 0.195, "highest_NQR_line_MHz": 0.15}, "N1": {"Vzz_1e21_V_per_m2": -6.47, "asymmetry": 0.57, "Vzz_axis": "at 88° to its shortest bond (to C)", "isotope": "14N", "quadrupole_coupling_size_MHz": 3.2, "highest_NQR_line_MHz": 2.85}, "N2": {"Vzz_1e21_V_per_m2": -8.88, "asymmetry": 0.84, "Vzz_axis": "at 32° to its shortest bond (to C)", "isotope": "14N", "quadrupole_coupling_size_MHz": 4.39, "highest_NQR_line_MHz": 4.21}, "N3": {"Vzz_1e21_V_per_m2": -8.1, "asymmetry": 0.01, "Vzz_axis": "at 51° to its shortest bond (to C)", "isotope": "14N", "quadrupole_coupling_size_MHz": 4.0, "highest_NQR_line_MHz": 3.01}}}, "ground_state": {"method": "r²SCAN+rVV10", "program": "dft", "energy_above_hull_meV_per_atom": 217, "magnetic_order": "none"}, "notes_on_the_results": {"notes": ["By Löwdin's projections, N1's p orbital along the axis of Vzz holds 1.47 electrons, and the two across it 1.14 each on average; N2's p orbital along the axis of Vzz holds 1.54 electrons, and the two across it 1.12 each on average; N3's p orbital along the axis of Vzz holds 1.59 electrons, and the two across it 1.16 each on average. These counts move charge from anions to cations, so they compare only between sites with like neighbours, and to about 0.03 electron. In our tests such counts followed large changes of a gradient, but not always those of about 10%.", "Where the asymmetry is near 1, Vzz's sign and axis say little.", "The remaining notes are on the crystal's structure and ground state.", "In our tests on crystals of molecules, so narrow a gap in r²SCAN+rVV10 was typically 25 to 40% narrower than HSE06's, which may itself be too narrow."]}, "run_times": {"this_property": ["r²SCAN+rVV10 single point with electric field gradients (60 atoms, 80 k-points): 17 s on 16 vCPUs (AMD EPYC).", "r²SCAN+rVV10 single point (60 atoms, 80 k-points): 64 s on 16 vCPUs (Intel Xeon).", "Together these used 22 vCPU-minutes."]}}